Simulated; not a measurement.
{"fragment": "RuH(PF3)2", "formula": "RuP2HF6", "face": "CsCl-type RuSi(110)", "about": "Part of a network of reactions for the thermal atomic layer deposition of RuSi on itself. The slab was cut from the crystal at rev-vdW-DF2's lattice (a = 2.931 Å), and is 6.3 Å thick, with its lowest 50% of atoms held and Ru and Si outermost. In rev-vdW-DF2 it had the lowest surface energy of 8 endings of 5 low-index faces that aren't polar, each in its smallest cell, at chemical potentials midway between those of the film's equilibria with its two neighbouring solids. In rev-vdW-DF2's tests of this slab with Cl, CO and an adatom, a finer k-mesh than the energies' moved an energy of adsorption by up to 0.03 eV (1.5%), a wider cell (where the site was the same) by 0.02 eV (1.1%), and more held layers by 0.04 eV (2.2%), where the percentages are of those energies' mean size. The film is taken to be this form of the crystal, though it may grow in another, or be amorphous.", "method": "Plane-wave PAW DFT. rev-vdW-DF2 made the structures and vibrations, from starts that learned potentials proposed, and r²SCAN+rVV10, optB88-vdW and RPBE are single points on those structures. optB88-vdW is close kin to rev-vdW-DF2, so their agreement shows little, and RPBE has no dispersion, so it binds large fragments too weakly. A star marks what is adsorbed. Each fragment is alone in its cell on a clean face, where a film that grows is crowded and rough. Energies are electronic, with no zero-point energy unless they say so. The slab is Ru32Si32, with its lowest 32 atoms held, in a cell of 0.97 nm² by 25 Å, with a dipole correction. Its k-mesh is 2×2 shifted for structures and 3×3 for energies, which are extrapolated from a Gaussian smearing of 0.2 eV. Each energy had a search for lower electronic states. rev-vdW-DF2's also tested for a magnet, and the other methods have spin only where it found one. Free molecules and solids were relaxed in rev-vdW-DF2 too, in cells and meshes of their own, and each method has one cutoff for them and the slab. Atoms count as bonded within 1.22 times the sum of their covalent radii plus 0.1 Å, and hollows of different stacking aren't told apart. Wavenumbers are with the slab held still, so by the reduced mass the stretch of a bond to one of its atoms is too low, by up to about half where that atom is much the lighter.", "search": "The learned potential PET-MAD relaxed 112 starts, which were made by docking it at random sites. It then tried 96 changes to the lowest. Another learned potential relaxed 144 more starts. DFT relaxed 5 of the proposed structures.", "known_errors": ["Against 9 binding energies of H, O and small molecules on Ru, Rh and Ir, derived from measurements, the mean absolute error was 0.33 eV (29% of the mean size) in rev-vdW-DF2, 0.49 (43%) in r²SCAN+rVV10, 0.33 (29%) in optB88-vdW and 0.29 (25%) in RPBE. In rev-vdW-DF2, all of them were too strong. RPBE's error is mostly that of NH₃ and two alkanes, which it binds too weakly or not at all. In rev-vdW-DF2, 7 differences between them of over 0.2 eV (0.61 on average) were 25% off, and 100% had the right sign. So rev-vdW-DF2 missed our pass mark (0.2 eV and 25%, with differences under 50% off and 85% right in sign). Trends between faces are barely tested. No measured case had a halogen, a precursor or a large ligand, or was on Mo or a compound.", "In all 26 whole reactions that were checked against tabulated enthalpies (of metal halides, carbonyls and RuO₄), all four methods put the way from the gaseous precursor to the film too far uphill, by a mean 1.6 to 1.9 eV a molecule (47% to 57% of the mean size). Their spread doesn't show this error, and how it's shared among the steps is unknown.", "A random 75 early fragments were searched again, about three times as hard and from another seed. In rev-vdW-DF2 that found a state over 0.1 eV lower (3% of a mean formation energy) in 6 of them, by at most 0.8 eV. The larger ones among them had had about 50 to 65 starts on PET-MAD, where later ones have 112."], "first_starts_that_became_something_else_on_PET-MAD": {"RuH(PF2)(PF3)* + F*": 25, "RuH(PF2)F(PF3)*": 7, "RuH(PF)(PF3)* + 2 F*": 5, "RuH(PF2)2* + 2 F*": 4, "others": 9}, "formation_energy_eV": {"reaction": "Ru(solid) + 6 HF(g) + 2 PH3(g) → RuH(PF3)2* + 5.5 H2(g)", "rev-vdW-DF2": -4.98, "r²SCAN+rVV10": -5.77, "optB88-vdW": -5.29, "RPBE": -3.19, "range": "2.58 eV, 54% of their mean size (0.79 eV without RPBE)", "signs": "agree"}, "in_rev-vdW-DF2": {"bonded": "Ru to 2 Ru and 2 Si; H to 1 Ru", "bonds_to_the_slab_Å": {"Ru1–Si(s)": [2.32, 2.51], "Ru1–Ru(s)": [2.85, 2.96], "H10–Ru(s)": [1.79]}, "own_bonds_Å": {"Ru1–P3": 2.21, "F2–P3": 1.58, "P3–F4": 1.58, "P3–F5": 1.59, "Ru1–P7": 2.2, "F6–P7": 1.58, "P7–F8": 1.58, "P7–F9": 1.59, "Ru1–H10": 1.79}, "bader_charge_e": -0.56, "bader_charges_e": {"Ru1": -0.25, "F2": -0.81, "P3": 2.32, "F4": -0.81, "F5": -0.79, "F6": -0.79, "P7": 2.38, "F8": -0.79, "F9": -0.81}, "work_function_eV": {"clean": 5.14, "with_it": 5.45}, "d_band_centre_of_the_bonded_atoms_when_clean_eV": -1.33, "largest_move_of_a_slab_atom_Å": 0.14, "wavenumbers_cm-1": "25 29 39 45 50 73 87 104 135 182 189 210 233 270 295 333 349 357 374 483 499 560 771 785 797 810 828 848 1185 1263", "poses_and_their_eV_above_it_on_the_structures_mesh": [["Ru to 2 Ru and 2 Si; H to 1 Ru", 0.0], ["Ru to 2 Ru and 2 Si", 0.13]], "structure_Å": "Ru1 0.00 0.00 1.85; F2 -2.99 0.90 3.11; P3 -1.43 1.19 3.05; F4 -1.50 2.77 2.99; F5 -1.18 1.10 4.61; F6 -1.59 -2.10 3.81; P7 -0.17 -1.67 3.28; F8 0.58 -1.63 4.66; F9 0.32 -3.11 2.83; H10 1.60 -0.78 1.66; Si(s) 0.89 1.43 -0.02; Si(s) -0.95 -1.08 0.02; Ru(s) -1.70 1.40 -0.13; Ru(s) 1.80 -1.03 -0.10"}, "run_times": ["a search for a fragment's poses with the learned potential PET-MAD (74 atoms): 830 s on 16 vCPUs (Intel Xeon).", "relaxations with a learned potential, and not DFT (74 atoms): 34 s on one shared H100.", "rev-vdW-DF2 relaxation of a slab, 6 runs (64 to 74 atoms): 22 to 617 s each on 16 vCPUs (AMD EPYC, Intel Xeon).", "rev-vdW-DF2 single point on a slab, with a search for lower electronic states, 3 runs (64 to 74 atoms): 13 to 733 s each on 16 vCPUs (AMD EPYC, Intel Xeon).", "r²SCAN+rVV10 single point on a slab, with a search for lower electronic states, 2 runs (64 to 74 atoms): 79 to 150 s each on 16 vCPUs (AMD EPYC, Intel Xeon).", "optB88-vdW single point on a slab, with a search for lower electronic states, 2 runs (64 to 74 atoms): 22 to 48 s each on 16 vCPUs (AMD EPYC, Intel Xeon).", "RPBE single point on a slab, with a search for lower electronic states, 2 runs (64 to 74 atoms): 19 to 47 s each on 16 vCPUs (AMD EPYC, Intel Xeon).", "rev-vdW-DF2 force constants of an adsorbate by finite differences in the DFT code, 2 runs (74 atoms): 382 to 556 s each on 16 vCPUs (Intel Xeon)."]}